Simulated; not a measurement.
{"formula": "MgNi3Zn2", "space_group": "P4/mmm", "property": "electric field gradients and quadrupole couplings", "method": {"name": "r²SCAN", "program": "our DFT code", "known_error": "In our tests on 74 crystals, 83 quadrupole couplings of various elements lay typically 10% from the measured ones, and within 25% four times in five, though small ones can be far off."}, "notes": ["The gradients are for atoms at rest. Vzz is the tensor's principal value of largest size. A coupling is the size of eQVzz/h, for the isotope's tabulated quadrupole moment Q (Stone, IAEA, INDC(NDS)-0833, 2021). A site's number counts its element's sites in the structure's order."], "caution": "Some of these results are doubtful; see the notes after them.", "values": {"sites": {"Mg": {"Vzz_1e21_V_per_m2": -0.55, "asymmetry": 0.0, "isotope": "25Mg", "quadrupole_coupling_size_MHz": 2.66, "highest_NQR_line_MHz": 0.797}, "Ni1": {"Vzz_1e21_V_per_m2": -0.31, "asymmetry": 0.0, "isotope": "61Ni", "quadrupole_coupling_size_MHz": 1.23, "highest_NQR_line_MHz": 0.615}, "Ni2": {"Vzz_1e21_V_per_m2": 0.88, "asymmetry": 0.0, "isotope": "61Ni", "quadrupole_coupling_size_MHz": 3.44, "highest_NQR_line_MHz": 1.72}, "Zn": {"Vzz_1e21_V_per_m2": -0.93, "asymmetry": 0.0, "Vzz_axis": "along c", "isotope": "67Zn", "quadrupole_coupling_size_MHz": 2.74, "highest_NQR_line_MHz": 0.822}}}, "structure": {"cell": {"a": 2.788, "c": 9.463}, "sites": [["Mg", "1a", 0, 0, 0], ["Ni", "1d", 0.5, 0.5, 0.5], ["Ni", "2h", 0.5, 0.5, 0.187], ["Zn", "2g", 0, 0, 0.341]], "relaxed_in": "r²SCAN", "starting_structure": "a calculated one from the Alexandria database"}, "ground_state": {"method": "r²SCAN", "program": "our DFT code", "energy_above_hull_meV_per_atom": 36, "magnetic_order": "none"}, "notes_on_the_results": {"notes": ["The gradient at Ni1 and Ni2 is less sure than the known error says. In our repeats of gradients over 0.3 × 10²¹ V/m² that passed our other checks, our DFT code's and VASP's sizes differed by over a quarter at 17 of 48 sites of Ni and 12 of 44 of Ir, against 4% of all others.", "At Mg, Ni1 and Ni2, a coarser mesh of k-points may change the gradient by up to a quarter, or by 0.04 × 10²¹ V/m² where it is small."]}, "run_times": {"this_property": ["Our DFT code, r²SCAN single point with electric field gradients (6 atoms, 5,292 k-points): 12 s on 16 vCPUs (AMD EPYC).", "Our DFT code, r²SCAN single point with electric field gradients (6 atoms, 2,560 k-points): 22 s on 4 vCPUs (AMD EPYC).", "Together these used 4.7 vCPU-minutes."]}}